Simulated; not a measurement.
{"formula": "Ge", "space_group": "Fd-3m", "property": "a dopant's or impurity's charge states, levels and formation energy", "of": {"defect": "Be on Ge's site"}, "series": ["Guests on Ge's site in Ge (Fd-3m)", "Be on Ge's site in different crystals"], "results": {"r²SCAN": {"method": {"name": "r²SCAN supercell at one k-point, searched from several starting structures in PBEsol, corrected for its size, and set against HSE06's band edges, with the energies of the states that are stable or nearly so from a larger supercell of 128 atoms at four k-points", "program": "VASP 6.6.1 for the supercells and the alignment of the band edges, and our DFT code for the host's permittivities, gap in HSE06 and competing phases, with our own scripts for the search, the relaxations and the size correction", "known_error": "As it's run here, against 16 measured levels of s and p elements on a site (12 in Si or Ge), this method was 0.09 eV off on average, or 7% of the gap (34% at worst), where guessing mid-gap is 31% off. That passed our mark. It gave no value for 2 more. For impurities of all sorts it missed our pass mark in Ge, since it lacked over a fifth of the levels and it often mistook the change from one guest to another: 29 levels were 24% of the gap off on average, and mostly too high. The tests of the method as it's run here weren't blind: the calculation, and our rules for which values count, were refined after results on those cases had been seen, though nothing was fitted to them. Formation energies were checked only for 8 interstitial 3d metals in Si, and were 0.43 eV (16%) from measured ones on average, and mostly too low.", "formation_energies": "They are VASP's, all lowered by 0.03 eV, which is our DFT code's difference from it on single points at a charge of −2, each with its own elements. That is because VASP's PAW files here are lighter."}, "values": {"host_band_gap_in_HSE06_eV": 0.76, "stable_charges": [0, -1, -2], "further_charges_may_be_stable": true, "transition_levels": [{"charges": "0/-1", "rests_on": "a hydrogen-like model with r²SCAN's band mass", "above_valence_band_eV": 0.01, "below_conduction_band_eV": 0.75, "kind": "shallow acceptor"}, {"charges": "-1/-2", "rests_on": "a hydrogen-like model with r²SCAN's band mass", "above_valence_band_eV": 0.05, "below_conduction_band_eV": 0.71, "kind": "shallow acceptor"}], "formation_energy_with_fermi_level_at_valence_band_top_eV": {"0": 1.26, "-1": 1.27, "-2": 1.32}, "formation_energy_with_fermi_level_in_mid_gap_eV": 0.56, "growth_for_these_energies": {"favours_the_defect": "most", "chemical_potentials_from_elements_at_0_K_eV": {"Be": 0.0, "Ge": 0.0}, "in_equilibrium_with": ["elemental Be"]}}, "bader_charges": {"method": "Bader's partition of r²SCAN's density in our DFT code, on VASP's structures and spins, in units of e. They are usually much smaller than formal charges.", "by_the_cell's_charge": {"−2": {"guest": 1.49, "atom_that_it_replaces": 0.0, "nearest_neighbours": [{"element": "Ge", "count": 4, "mean_charge": -0.36, "in_the_perfect_crystal": 0.0}]}}}, "second_code": {"method": "Our DFT code repeated the stable states in r²SCAN as single points on VASP's structures and spins, with its own PAW files and its own energies of the elements. It then searched each for a lower electronic state, with the spin free and the atoms held. The structures, the band edges, any change in a larger supercell and any hydrogen-like estimate are taken from the first calculation, so those aren't checked.", "formation_energy_from_the_elements_in_mid_gap": {"VASP_eV": 0.59, "dft_eV": 0.56, "difference_as_percent": -5.1}, "search_by_charge": {"−2": "It found no state more than 0.05 eV lower."}}}, "HSE06": {"method": {"name": "HSE06 supercell at one k-point, with the atoms relaxed from where r²SCAN left them after a search in PBEsol, and corrected for its size, with r²SCAN's changes of energy in a larger supercell of 128 atoms at four k-points", "program": "Our DFT code, after the semilocal runs in VASP 6.6.1, with our own scripts for the search, the relaxations and the size correction", "known_error": "As it's run here, against 18 measured levels of s and p elements on a site (13 in Si or Ge), this method was 0.08 eV off on average, or 9% of the gap (36% at worst), and mostly too high, where guessing mid-gap is 32% off. That passed our mark. For impurities of all sorts it missed our pass mark in Ge, since it lacked over a fifth of the levels and it often mistook the change from one guest to another: 30 levels were 24% of the gap off on average, and mostly too high. The tests of the method as it's run here weren't blind: the calculation, and our rules for which values count, were refined after results on those cases had been seen, though nothing was fitted to them."}, "values": {"host_band_gap_eV": 0.76, "stable_charges": [0, -1, -2], "further_charges_may_be_stable": true, "transition_levels": [{"charges": "0/-1", "rests_on": "a hydrogen-like model with r²SCAN's band mass", "above_valence_band_eV": 0.01, "below_conduction_band_eV": 0.75, "kind": "shallow acceptor"}, {"charges": "-1/-2", "rests_on": "a hydrogen-like model with r²SCAN's band mass", "above_valence_band_eV": 0.05, "below_conduction_band_eV": 0.71, "kind": "shallow acceptor"}]}}, "DD-RSH-CAM": {"method": {"name": "DD-RSH-CAM supercell at one k-point, with the atoms relaxed from where r²SCAN left them after a search in PBEsol, and corrected for its size, with r²SCAN's changes of energy in a larger supercell of 128 atoms at four k-points", "program": "Our DFT code, after the semilocal runs in VASP 6.6.1, with our own scripts for the search, the relaxations and the size correction", "known_error": "As it's run here, against 16 measured levels of s and p elements on a site (13 in Si or Ge), this method was 0.10 eV off on average, or 10% of the gap (42% at worst), and mostly too high, where guessing mid-gap is 31% off. That passed our mark. It gave no value for 2 more. For impurities of all sorts it missed our pass mark in Ge, since it lacked over a fifth of the levels and it often mistook the change from one guest to another: 30 levels were 23% of the gap off on average, and mostly too high. The tests of the method as it's run here weren't blind: the calculation, and our rules for which values count, were refined after results on those cases had been seen, though nothing was fitted to them."}, "values": {"host_band_gap_eV": 0.71, "stable_charges": [0, -1, -2], "further_charges_may_be_stable": true, "transition_levels": [{"charges": "0/-1", "rests_on": "a hydrogen-like model with r²SCAN's band mass", "above_valence_band_eV": 0.01, "below_conduction_band_eV": 0.7, "kind": "shallow acceptor"}, {"charges": "-1/-2", "rests_on": "a hydrogen-like model with r²SCAN's band mass", "above_valence_band_eV": 0.05, "below_conduction_band_eV": 0.67, "kind": "shallow acceptor"}]}}}, "agreement": "The functionals r²SCAN, HSE06 and DD-RSH-CAM agree that this defect can turn negative (an acceptor level), and that it is stable at a charge of 0, −1 and −2. A level counts here however deep it is, and needn't dope the crystal. Further charges may be stable in each. Of the levels that can be compared, (0/−1) differs most: r²SCAN, HSE06 and DD-RSH-CAM make it shallow by the same hydrogen-like model, and differ by under 1% of the gap. These results aren't independent: the hybrids start from r²SCAN's structures and spins, or from each other's, and try no other charge, and r²SCAN takes HSE06's band edges.", "formation_energy_from_the_elements_in_mid_gap": {"about": "The guest comes from its element at 0 K, and any atom that it replaces returns to its own, so no compound limits their chemical potentials. The Fermi level is in the middle of HSE06's gap, and each method has its own lowest charge there. The elements have r²SCAN's structures and magnetic orders in each method, but for weak moments and moves worth under 0.05 eV, and any change that r²SCAN found in a larger supercell is added in each. Unless it's noted otherwise, the r²SCAN and rev-vdW-DF2 values are VASP's, shifted by our DFT code's difference from it on single points in r²SCAN. The HSE06 value comes from the same code and supercells as its levels, with no dispersion forces. The rev-vdW-DF2 value comes from single points in VASP on r²SCAN's structures and spins, at each charge within 0.5 eV of the lowest in r²SCAN. HSE06's and rev-vdW-DF2's formation energies haven't been checked against measurements.", "r²SCAN": {"program": "VASP, shifted towards our DFT code", "charge": -2, "energy_eV": 0.56}, "HSE06": {"program": "our DFT code", "charge": -2, "energy_eV": 0.66, "by_charge_with_fermi_level_at_valence_band_top_eV": {"−2": 1.42}}, "rev-vdW-DF2": {"program": "VASP, shifted towards our DFT code", "charge": -2, "energy_eV": 0.22}, "agreement": {"on_the_sign": "they agree", "spread_eV": 0.44, "spread_as_percent_of_the_mean_size": 92}}, "explaining_quantities": {"about": "These are for the first supercell, and the charges that came out stable, except those whose energy is only an estimate. Each functional relaxes from the last one's structure, and stops once it's predicted to gain under 8 meV more (16 in r²SCAN, after its first step), so distances may be a few hundredths of an Å off its own minimum, or still the last one's. One k-point can split bonds that should be equal, by as much as 6% for a soft centre in a narrow gap, and so a splitting of that size doesn't show a real distortion. A guest's move off its site may be false too. Orbitals are Kohn–Sham ones at the supercell's one k-point, which misses the band edges, and count from that functional's own valence-band top with no correction for the cell's charge, so they aren't transition levels. The nearest atoms needn't all be bonded.", "host_band_edges_on_r²SCAN's_structure_with_the_mean_potentials_aligned": {"r²SCAN": {"valence_band_top_eV": 0.0, "conduction_band_bottom_eV": 0.39}, "HSE06": {"valence_band_top_eV": -0.14, "conduction_band_bottom_eV": 0.62}}, "host_static_permittivity_in_r²SCAN_principal_values": [17.6, 17.6, 17.6], "r²SCAN": {"moments_and_shares": "within VASP's atomic spheres", "nearest_atoms_of_the_replaced_atom_Å": {"Ge": [2.45, 2.45, 2.46, 2.46]}, "by_charge": {"-2": {"nearest_atoms_Å": {"Ge": [2.23, 2.23, 2.26, 2.26]}, "guest_off_its_site_Å": 0.08, "largest_move_of_a_host_atom_Å": 0.26, "the_cell's_moment_μB": 0, "highest_filled_orbital": {"eV": -0.05, "percent_on_the_guest": 2}, "lowest_empty_orbital": {"eV": 1.12, "percent_on_the_guest": 0}}}}, "HSE06": {"moments_and_shares": "Hirshfeld's and Voronoi's, in our DFT code", "nearest_atoms_of_the_replaced_atom_Å": {"Ge": [2.45, 2.45, 2.46, 2.46]}, "by_charge": {"-2": {"no_atom_moved_in_this_functional": true, "nearest_atoms_Å": {"Ge": [2.23, 2.23, 2.26, 2.26]}, "guest_off_its_site_Å": 0.08, "largest_move_of_a_host_atom_Å": 0.26, "the_cell's_moment_μB": 0, "highest_filled_orbital": {"eV": -0.14, "percent_on_the_guest": 3}, "lowest_empty_orbital": {"eV": 1.49, "percent_on_the_guest": 0}}}}, "DD-RSH-CAM": {"moments_and_shares": "Hirshfeld's and Voronoi's, in our DFT code", "nearest_atoms_of_the_replaced_atom_Å": {"Ge": [2.45, 2.45, 2.46, 2.46]}, "by_charge": {"-2": {"nearest_atoms_Å": {"Ge": [2.23, 2.23, 2.25, 2.25]}, "guest_off_its_site_Å": 0.08, "largest_move_of_a_host_atom_Å": 0.27, "the_cell's_moment_μB": 0, "highest_filled_orbital": {"eV": -0.11, "percent_on_the_guest": 3}, "lowest_empty_orbital": {"eV": 1.34, "percent_on_the_guest": 1}}}}}, "structure": {"host": {"relaxed_in": "r²SCAN", "relaxed_by": "our DFT code", "origin_choice": 2, "cell": {"a": 5.676}, "sites": [["Ge", "8a", 0.125, 0.125, 0.125]], "starting_structure": "a measured one from the Crystallography Open Database"}, "defect_in_r²SCAN": {"supercell_vectors_Å": [[8.515, -8.515, 0.0], [8.515, 0.0, 8.515], [0.0, -8.515, 8.515]], "the_16_nearest_atoms_from_the_guest_by_charge_Å": {"-2": [["Ge", -1.31, 1.34, 1.21], ["Ge", 1.33, -1.32, 1.21], ["Ge", -1.26, -1.26, -1.39], ["Ge", 1.27, 1.27, -1.37], ["Ge", -2.8, 0.06, 2.73], ["Ge", 0.06, -2.8, 2.73], ["Ge", 2.82, -0.04, 2.73], ["Ge", -0.04, 2.82, 2.74], ["Ge", -2.78, -2.78, -0.13], ["Ge", 2.8, 2.8, -0.13], ["Ge", -2.81, 2.83, -0.05], ["Ge", 2.83, -2.81, -0.05], ["Ge", -2.79, -0.02, -2.88], ["Ge", -0.02, -2.8, -2.88], ["Ge", 2.81, 0.04, -2.87], ["Ge", 0.03, 2.81, -2.87]]}}}, "notes": {"on all the methods": ["Charges from 0 to −2 were calculated, in a supercell of 54 atoms whose images lie 12.0 Å apart. There, at one mean-value k-point, away from Γ, VASP relaxed twelve defect structures with PBEsol, and then, with r²SCAN, the best at each charge that the defect held. A relaxation stops, often at its first step in the second functional, once it is predicted to gain under 4 meV more in the first or 8 meV in the second (16 after its first step), and that gain is counted. One that runs out of steps may have up to 50 meV left. The size correction (after Kumagai and Oba) uses a static permittivity of 17.6. Across a direct gap of only 0.35 eV that permittivity may be too large, and so the correction too small. Of the structures in PBEsol, 4 began from random distortions, at a charge of −2. Where PBEsol left other forms near the best there, the lowest few were relaxed in r²SCAN too. That stage found no clearly lower state that is counted.", "No run was made at a positive charge, since the search stops where PBEsol shows no level of the defect's own for more holes, so such a state isn't ruled out.", "Only the nearest neighbours are listed, so longer bonds may be left out.", "Every value leaves out spin–orbit coupling, which in r²SCAN narrows the host's gap by 0.09 eV (26%).", "The host was relaxed with its symmetry kept. On a coarser k-mesh that both codes took, VASP's gap with the supercell's PAW files differs from our DFT code's in HSE06 by −0.033 eV (−4.3%), and in DD-RSH-CAM by −0.028 eV (−4.0%).", "DD-RSH-CAM's share of exact exchange comes from the electronic permittivity in r²SCAN, and wasn't made self-consistent. Fitted to the screening in the random-phase approximation on r²SCAN's bands, its inverse range is 1.20 Å⁻¹.", "On r²SCAN's lattice Ge's conduction-band bottom lies at Γ in r²SCAN, and in HSE06 the valleys at Γ and L are level to within 0.01 eV. A shallow donor's estimate takes the mass at Γ, which is much lighter, so it is too shallow.", "The search can still miss a lower structure. In 91 settled defects of a random sample, twelve further random starting structures at each charge that they held lowered the least energy at some Fermi level by over 0.1 eV in 11, in r²SCAN's first supercell. The median of those falls was 0.4 eV (17% of the gap), and the largest 1.9 eV. Counting unstable charges too, 27 of 424 states fell by over 0.1 eV. This record's values include no such further random structures.", "To scale any error here, 0.1 eV is 13% of this crystal's gap in HSE06. The tests and other runs of ours that the methods' notes cite mostly used earlier builds of the programs."], "on r²SCAN": ["Aligned by the mean electrostatic potential, HSE06's valence-band top lies 0.14 eV below r²SCAN's, and its conduction-band bottom 0.23 eV above r²SCAN's, whose gap is 0.39 eV with the supercell's settings. Unless it is said below, a deep level stays put while those edges move, so its depth changes by that edge's shift.", "With r²SCAN, VASP also relaxed the states that are stable or nearly so in a larger supercell, of 128 atoms whose images lie 16.1 Å apart, and corrected them likewise. That changed their energies by +0.02 eV at −2. In that cell they and the perfect crystal were last relaxed with four k-points in place of one, which by itself changed their energies by up to 0.01 eV. The results include those changes, while the structures are the first cell's. Any other charge takes the change of the nearest one that was repeated. Counting from the valence-band top, the first cell alone gave (0/−1) shallow, about 0.012 eV from the valence-band top by a hydrogen-like model; (−1/−2) shallow, about 0.047 eV from the valence-band top by a hydrogen-like model.", "The level (0/−1) is shallow: no deeper state of its hole was found by a search that began in PBEsol, and a hydrogen-like model with a calculated band mass of 0.27 free-electron masses binds it by roughly 0.012 eV. The level (−1/−2) is shallow: no deeper state of its hole was found by a search that began in PBEsol, and a hydrogen-like model with a calculated band mass of 0.27 free-electron masses binds it by roughly 0.047 eV.", "At a charge of −2, it has 4 Ge at 2.25 Å, where Ge had 4 Ge at 2.46 Å.", "With the Fermi level less than 0.10 eV below the conduction-band bottom its energy is below zero, so it would form until it had pushed the Fermi level back.", "The chemical potentials rest on energies at 0 K in r²SCAN, by our DFT code, of the elements, the host and any competing phases, each relaxed within its symmetry and searched for lower magnetic states in small cells. Those phases were picked from lists of known and predicted crystals by earlier calculations and learned potentials' estimates, so one may have been missed. Unmeasured cells that seem to be only the host with a little of the guest weren't counted."], "on HSE06": ["Our DFT code then relaxed the perfect cell and two of the defect's structures in HSE06, on the same lattice. The perfect cell's atoms hardly moved. The valence-band top is the perfect cell's highest level, moved by HSE06's step from its k-point to the true top, and the gap of 0.8 eV is HSE06's by our DFT code.", "At each structure's end our DFT code searched for a lower electronic state, with the net spin free. The atoms were held in that search, so it can miss a state that is lower only once they have moved. For the states that count it found none more than 0.03 eV lower.", "With r²SCAN, VASP also relaxed the states that are stable or nearly so in a larger supercell, of 128 atoms whose images lie 16.1 Å apart, and corrected them likewise. That changed their energies by +0.02 eV at −2. In that cell they and the perfect crystal were last relaxed with four k-points in place of one, which by itself changed their energies by up to 0.01 eV. HSE06 wasn't run in that cell, and its energies at those charges are given the same changes. Any other charge takes the change of the nearest one that was repeated.", "As the Fermi level rises through the gap, the defect's charge goes from 0 to −1, then −2. (0/−1) is shallow: no deeper state of its hole was found, and a hydrogen-like model with a calculated band mass of 0.27 free-electron masses binds it by roughly 0.012 eV. (−1/−2) is shallow: no deeper state of its hole was found, and a hydrogen-like model with a calculated band mass of 0.27 free-electron masses binds it by roughly 0.047 eV. No positive state was found to be stable in the gap.", "Counting from the valence-band top, the study from r²SCAN's energies, in the same gap, has (0/−1) shallow, about 0.012 eV from the valence-band top by a hydrogen-like model; (−1/−2) shallow, about 0.047 eV from the valence-band top by a hydrogen-like model.", "At a charge of −2, it has 4 Ge at 2.25 Å, where Ge had 4 Ge at 2.46 Å.", "In HSE06 some of the charge is in a band at a charge of −1, so that state is left out.", "The defect's own relaxation in HSE06 gained 0.00 eV at −2.", "These further numbers aren't settled. A state at a charge of −1 isn't counted, since some of the charge is in a band. If it is counted, then by HSE06's own states, at −1 and −2, (−1/−2) lies 0.21 eV above the valence-band top. The energy of so spread a hole depends on the cell. At its one k-point, the perfect crystal's highest filled level lies 0.30 eV below the valence-band top, and the hole gains up to 0.11 eV by exchange with itself.", "A shallow level's depth isn't the hybrid's own, since the model takes the mass and permittivity that the study in r²SCAN used."], "on DD-RSH-CAM": ["Our DFT code then relaxed the perfect cell and two of the defect's structures in DD-RSH-CAM, on the same lattice. The perfect cell's atoms hardly moved. The valence-band top is the perfect cell's highest level, moved by DD-RSH-CAM's step from its k-point to the true top, and the gap of 0.7 eV is DD-RSH-CAM's by our DFT code. DD-RSH-CAM's share of exact exchange falls from 100% at short range to 6% at long range, which is the inverse of the crystal's electronic permittivity, and is half way between at 0.4 Å.", "At each structure's end our DFT code searched for a lower electronic state, with the net spin free. The atoms were held in that search, so it can miss a state that is lower only once they have moved. For the states that count it found none more than 0.03 eV lower.", "With r²SCAN, VASP also relaxed the states that are stable or nearly so in a larger supercell, of 128 atoms whose images lie 16.1 Å apart, and corrected them likewise. That changed their energies by +0.02 eV at −2. In that cell they and the perfect crystal were last relaxed with four k-points in place of one, which by itself changed their energies by up to 0.01 eV. DD-RSH-CAM wasn't run in that cell, and its energies at those charges are given the same changes. Any other charge takes the change of the nearest one that was repeated.", "As the Fermi level rises through the gap, the defect's charge goes from 0 to −1, then −2. (0/−1) is shallow: no deeper state of its hole was found, and a hydrogen-like model with a calculated band mass of 0.27 free-electron masses binds it by roughly 0.012 eV. (−1/−2) is shallow: no deeper state of its hole was found, and a hydrogen-like model with a calculated band mass of 0.27 free-electron masses binds it by roughly 0.047 eV. No positive state was found to be stable in the gap.", "Counting from the valence-band top, the study from r²SCAN's energies, in HSE06's gap of 0.8 eV, has (0/−1) shallow, about 0.012 eV from the valence-band top by a hydrogen-like model; (−1/−2) shallow, about 0.047 eV from the valence-band top by a hydrogen-like model.", "At a charge of −2, it has 4 Ge at 2.24 Å, where Ge had 4 Ge at 2.46 Å.", "In DD-RSH-CAM some of the charge is in a band at a charge of −1, so that state is left out.", "The defect's own relaxation in DD-RSH-CAM gained 0.00 eV at −2.", "These further numbers aren't settled. A state at a charge of −1 isn't counted, since some of the charge is in a band. If it is counted, then by DD-RSH-CAM's own states, at −1 and −2, (−1/−2) lies 0.24 eV above the valence-band top. The energy of so spread a hole depends on the cell. At its one k-point, the perfect crystal's highest filled level lies 0.26 eV below the valence-band top, and the hole gains up to 0.10 eV by exchange with itself.", "A shallow level's depth isn't the hybrid's own, since the model takes the mass and permittivity that the study in r²SCAN used."]}, "run_times": ["HSE06 single point, with a search for lower states, in our DFT code (54 atoms): 136 s on 8 vCPUs (AMD EPYC).", "HSE06 relaxation, with a search for lower states, in our DFT code, 3 runs (54 atoms): 59 to 218 s each on 8 vCPUs (AMD EPYC).", "HSE06 band edges of the host in our DFT code (2 atoms): 6 s on 16 vCPUs (AMD EPYC).", "DD-RSH-CAM single point, with a search for lower states, in our DFT code (54 atoms): 165 s on 8 vCPUs (AMD EPYC).", "DD-RSH-CAM relaxation, with a search for lower states, in our DFT code, 3 runs (54 atoms): 87 to 402 s each on 8 vCPUs (AMD EPYC).", "DD-RSH-CAM band edges of the host in our DFT code (2 atoms): 5 s on 16 vCPUs (AMD EPYC).", "HSE06 single point of a reference in our DFT code, 2 runs (2 atoms): 12 to 16 s each on 8 vCPUs (AMD EPYC).", "r²SCAN single point, with a search for lower states, in our DFT code, 2 runs (54 atoms): 27 to 53 s each on 8 vCPUs (AMD EPYC).", "r²SCAN single point of a reference in our DFT code, 2 runs (2 atoms): 3 to 4 s each on 8 vCPUs (AMD EPYC)."]}